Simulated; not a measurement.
{"formula": "SrSnTe2", "space_group": "P2_1/c", "property": "Mössbauer parameters", "of": {"nucleus": "119Sn"}, "method": {"name": "r²SCAN+rVV10", "program": "dft", "known_error": "In our tests its isomer shifts missed 27 measured ones by 0.12 mm/s on average, and its splittings were typically a quarter off, and too large for tin(II)."}, "notes": ["The parameters are for atoms at rest. Velocities are for the γ ray of 23.87 keV. The splitting has the sign of eQVzz, for the excited level's tabulated quadrupole moment Q of −132 mb (Stone, IAEA, INDC(NDS)-0833, 2021).", "The isomer shift is against CaSnO₃ or SnO₂, from the density at the nucleus by a straight line that is fitted to the measured shifts of 27 sites. How well it ranks similar crystals hasn't been tested.", "Spin–orbit coupling is left out, which can move the gradients at and beside Sn and Te. In our tests it moved some heavy elements' by next to nothing, and Bi's in Bi₂Se₃ by over half.", "The remaining notes are on the crystal's structure and ground state.", "Without spin–orbit coupling, a narrow gap in r²SCAN+rVV10 of a compound of Sb, Te, Hg or Tl can be too wide as well as too narrow.", "With spin–orbit coupling a gap in r²SCAN+rVV10 is usually too narrow, so it needn't be nearer the real one than the gap without."], "caution": "The crystal's structure or ground state is in some doubt; see the notes after the results.", "structure": {"cell": {"a": 6.589, "b": 13.169, "c": 6.557, "beta": 89.88}, "sites": [["Sr", "4e", 0.0025, 0.1246, 0.2511], ["Sn", "4e", 0.5193, 0.639, 0.7658], ["Te", "4e", 0.023, 0.1259, 0.7503], ["Te", "4e", 0.4994, 0.6323, 0.235]], "relaxed_in": "r²SCAN+rVV10", "starting_structure": "a guess, made by putting other elements into a known structure and scaling its cell"}, "values": {"sites": {"Sn": {"isomer_shift_mm_per_s": 3.48, "quadrupole_splitting_mm_per_s": 0.21, "Vzz_1e21_V_per_m2": -2.41, "asymmetry": 0.63, "Vzz_axis": "at 47° to its shortest bond (to Te)"}}}, "ground_state": {"method": "r²SCAN+rVV10", "program": "dft", "energy_above_hull_meV_per_atom": 24, "magnetic_order": "none"}, "notes_on_the_results": {"notes": ["By Löwdin's projections, Sn's valence shell holds 1.87 s and 1.90 p electrons, of which the p orbital along the axis of Vzz holds 0.66 electrons, and the two across it 0.62 each on average. These counts move charge from anions to cations, so they compare only between sites with like neighbours, and to about 0.03 electron. In our tests an imbalance of under 0.2 electron followed the gradient poorly. In a few test crystals an s electron was worth about +3.6 mm/s of shift, and a p electron −0.4.", "The remaining notes are on the crystal's structure and ground state.", "The crystal's relaxation moved far from the starting structure."]}, "run_times": {"this_property": ["r²SCAN+rVV10 single point with electric field gradients (16 atoms, 64 k-points): 24 s on 16 vCPUs (Intel Xeon).", "r²SCAN+rVV10 single point (16 atoms, 64 k-points): 44 s on 16 vCPUs (Intel Xeon).", "Together these used 18 vCPU-minutes."]}}